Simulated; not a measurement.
{"formula": "SrAlP", "space_group": "Pnma", "property": "Bader charges", "method": {"name": "r²SCAN, with Bader's analysis of the density", "program": "our DFT code", "known_error": "In our tests on over 100 crystals, our DFT code's and VASP's mean charges of an element differed by 0.01 e in the median, and by about 0.3 e at most, in perchlorates, where our DFT code's match a calculation with all the electrons."}, "notes": ["A Bader charge is not an oxidation state: in a salt it's usually smaller, and in an alloy it also counts how the atoms share the space.", "Our own script averages the atoms' charges, and gives any maximum of the density on a bond between two like atoms of a non-metal or metalloid to those atoms.", "Electrons between the atoms, as in an electride, count as an atom's unless the density has a maximum there."], "caution": "The crystal's structure or ground state is in some doubt; see the notes after the results.", "structure": {"cell": {"a": 7.212, "b": 4.684, "c": 8.748}, "sites": [["Sr", "4c", 0.1286, 0.25, 0.1616], ["Al", "4c", 0.4895, 0.25, 0.9185], ["P", "4c", 0.1654, 0.25, 0.8174]], "relaxed_in": "r²SCAN", "starting_structure": "a calculated one from the Alexandria database"}, "values": {"mean_charges_e": {"Sr": 1.41, "Al": 0.72, "P": -2.13}, "mean_basin_volumes_Å3": {"Sr": 19.4, "Al": 18.1, "P": 36.4}}, "ground_state": {"method": "r²SCAN", "program": "our DFT code", "energy_above_hull_meV_per_atom": 57, "magnetic_order": "none"}, "notes_on_the_results": {"notes": ["The remaining notes are on the crystal's structure and ground state.", "The ground state's bands, in r²SCAN, touch or overlap only slightly, and that functional can close a real gap."]}, "run_times": {"this_property": ["Our DFT code, r²SCAN single point with Bader charges (12 atoms, 320 k-points): 9 s on 16 vCPUs (AMD EPYC)."]}}